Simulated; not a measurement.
{"formula": "CaLaMgNbO6", "space_group": "Cm", "property": "a calculation that gave no result", "of": {"calculation": "band gap's change with temperature"}, "method": {"name": "the non-adiabatic theory of Allen, Heine and Cardona, with r²SCAN's electrons and harmonic phonons from displaced atoms in a supercell", "program": "VASP 6.6.1, and our DFT code for the ground state and the response to a field"}, "notes": ["The remaining notes are on the crystal's structure and ground state.", "In a wide-gap oxide of Ti, V, Nb, Ta, Mo or W, the gap in r²SCAN is typically 0 to 15% below the measured edge of absorption, by our tests."], "structure": {"cell": {"a": 9.667, "b": 5.579, "c": 5.591, "beta": 125.25}, "sites": [["Ca", "2a", 0, 0, 0], ["La", "2a", 0.4983, 0, 0.4675], ["Mg", "2a", 0.7498, 0, 0.2305], ["Nb", "2a", 0.248, 0, 0.7293], ["O", "2a", 0.0082, 0, 0.5885], ["O", "2a", 0.4931, 0, 0.8812], ["O", "4b", 0.1979, 0.2443, 0.4315], ["O", "4b", 0.3032, 0.2488, 0.0255]], "relaxed_in": "r²SCAN", "starting_structure": "a calculated one from the Alexandria database"}, "ground_state": {"method": "r²SCAN", "program": "our DFT code", "energy_above_hull_meV_per_atom": 6, "magnetic_order": "none"}, "notes_on_the_results": {"notes": ["In VASP's runs for the vibrations, its electrons didn't reach self-consistency within our tolerance and number of steps."]}, "run_times": {"this_calculation": ["Our DFT code, r²SCAN single point (10 atoms, 4×4×4 k-mesh): 7 s on 4 vCPUs (AMD EPYC).", "Our DFT code, r²SCAN DFPT permittivity and Born charges with their ground state (10 atoms, 4×4×4 k-mesh, further k-points of its own for the field's response): 13 s on 16 vCPUs (Intel Xeon).", "The learned potential PET-MAD, relaxation, and quasi-harmonic phonons in supercells (10-atom unit cell): 2.3 min on 4 vCPUs (AMD EPYC).", "The learned potential PET-OMat, relaxation, and quasi-harmonic phonons in supercells (10-atom unit cell): 93 s on 4 vCPUs (Intel Xeon)."]}}